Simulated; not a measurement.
{"pair": "K–Hf", "atomic_numbers": [19, 72], "series": ["Short-range repulsion between K and another atom", "Short-range repulsion between Hf and another atom"], "about": "The energy of two neutral atoms as they're pushed together, over that of the separate atoms in the same method. It sets how an ion scatters and slows in plasma etching, sputtering and implantation. Each value is that of the lowest electronic state found with the nuclei at rest. A real collision can be too fast to stay in that state, and can eject electrons, and in a solid the neighbours change the last few eV.", "method": "All-electron calculations in PySCF, spin-unrestricted, with scalar relativity (spin-free X2C), Gaussian nuclei, density fitting and no spin–orbit coupling. The basis is Dyall's uncontracted all-electron triple-zeta one, to which we added even-tempered diffuse functions, and d and f functions in its gaps. It has no counterpoise correction. Of the functionals, r²SCAN is the main one, and only ωB97M-V has a term for dispersion.", "search": "At each distance r²SCAN searched the spins and the numbers of filled σ, π, δ and φ orbitals, in the like double-zeta basis, with real orbitals and the symmetry C2v. It moved one electron at a time, tried the neighbouring distances' configurations and orbitals, and tried opposite spins on the two atoms. The other methods ranked up to twelve of its configurations within 2 eV of its lowest, in that basis. Its own lowest few and each of theirs were then run in the triple-zeta basis, where each method gives its lowest. They all start from r²SCAN's orbitals, so they can miss a state that it puts higher or lacks, as where Hartree–Fock would part the two spins further, or slide into another of the same symmetry. No solution's stability was tested, so one may be a saddle point, and too high. For each free atom, up to eight within 2 eV were run in every method. A d-block atom was also run from every high-spin filling of its s and d orbitals, and of their hybrids. Under about 100 eV, Hartree–Fock then made a like search of its own for the pair, and gives the lower of its two results. MP2 and CCSD(T) weren't run on that search's states.", "correlated_methods": "CCSD(T) is unrestricted MP2 in the triple-zeta basis, plus the difference between CCSD(T) and MP2 in the double-zeta one, without its highest empty orbitals. For the pair it's the lowest over the configurations that are lowest in r²SCAN, ωB97M-V or MP2. A run with an amplitude over 0.6 has broken down, and isn't counted, for the pair or for an atom. CCSD(T) also needs the same Hartree–Fock determinant in both bases. So under 100 eV it isn't given where a jump in the difference between their MP2 correlation energies suggests otherwise, as at about 0.2% of points. MP2 and CCSD(T) correlate the outer 35 of the 91 electrons, and are given only at distances where a gap still lies between those and the rest. In MP2 tests of four heavy pairs that freeze shallow shells, that raised the repulsion by up to 4% at 20 to 110 eV, and by up to 16% at a few eV.", "formulas": "ZBL, Kr–C and Molière aren't calculations of this pair. They're the general screened Coulomb formulas that simulators of sputtering and implantation use, with the last two on Firsov's screening length, as in SDTrimSP's manual (Mutzke et al., report IPP 2019-02).", "numerical_checks": "A sample of 89 pairs was searched again, about twice as widely. Atoms with open d shells are the hardest to search, and there is one such atom in 39 of those pairs, and two in 14. Of the sample's 1845 distances, the second search was over 0.05 eV lower at 5 (at worst by 0.08 eV, for Mg–La at 2.2 Å, or 4% of its energy of 2.11 eV), and the first at 4 (at worst by 0.12 eV, for Br–Zr at 2 Å, or 7.1% of its energy of -1.67 eV). At 24 test geometries of 12 pairs, a much finer grid, exact integrals on the same density, and dropping fewer nearly dependent functions each moved r²SCAN's repulsion by at most 0.004 eV, and at most 0.7%.", "lab_check": "This sort of pair hasn't been checked against measurements, which we have only for pairs of noble gases. Pairs of noble gases missed our check against 26 curves of 14 pairs, which were fitted to the scattering of fast beams between 1954 and 1974, and mostly come from one review (Leonas, Sov. Phys. Usp. 15, 266 (1973)). At the middles of those curves, from 0.4 to 78 eV, r²SCAN's closest approach is off by a mean 5.4% (the mark was 5%, the signed mean is +3.7% and the worst 13%), CCSD(T)'s by 5.4% and the ZBL formula's by 9.7%. In its changes between pairs, of a mean 0.61 Å, r²SCAN is off by 21% (the mark was a third), with the right sign in 219 of the 222 over 0.1 Å.", "doubts": ["All the methods lack spin–orbit coupling, which is strong in Hf. In rough tests of six pairs with W, Pt, Pb or Bi (smeared r²SCAN without spin, in the double-zeta basis), it raised the repulsion by 8 to 48% at 2 to 5 eV, and moved it by up to 5% near 35 eV, and by at most 0.6% over 200 eV. So the last few eV are probably too low, and the free atom's spin needn't be the real one's."], "free_atoms_in_r²SCAN": {"K": {"spin": 1, "highest_filled_level_eV": -2.59}, "Hf": {"spin": 2, "highest_filled_level_eV": -3.78}}, "energies_eV": [{"distance_Å": 0.3, "r²SCAN": 7894.8, "LDA": 7879.0, "PBE0": 7891.7, "ωB97M-V": 7896.2, "Hartree–Fock": 7898.3, "ZBL": 8604.4, "Kr–C": 8073.4, "Molière": 8547.3}, {"distance_Å": 0.35, "r²SCAN": 5262.7, "LDA": 5249.8, "PBE0": 5260.4, "ωB97M-V": 5264.5, "Hartree–Fock": 5265.0, "ZBL": 5780.2, "Kr–C": 5410.4, "Molière": 5989.2}, {"distance_Å": 0.4, "r²SCAN": 3625.5, "LDA": 3614.0, "PBE0": 3623.6, "ωB97M-V": 3627.2, "Hartree–Fock": 3627.9, "ZBL": 4017.9, "Kr–C": 3743.4, "Molière": 4328.5}, {"distance_Å": 0.45, "r²SCAN": 2537.5, "LDA": 2527.9, "PBE0": 2536.0, "ωB97M-V": 2538.9, "Hartree–Fock": 2539.1, "MP2": 2536.8, "CCSD(T)": 2538.0, "ZBL": 2870.4, "Kr–C": 2657.5, "Molière": 3197.9}, {"distance_Å": 0.5, "r²SCAN": 1811.5, "LDA": 1803.5, "PBE0": 1810.6, "ωB97M-V": 1812.9, "Hartree–Fock": 1813.1, "MP2": 1809.5, "CCSD(T)": 1811.2, "ZBL": 2096.9, "Kr–C": 1927.4, "Molière": 2401.2}, {"distance_Å": 0.6, "r²SCAN": 991.7, "LDA": 985.8, "PBE0": 991.8, "ωB97M-V": 993.6, "Hartree–Fock": 995.1, "MP2": 989.5, "CCSD(T)": 992.0, "ZBL": 1179.0, "Kr–C": 1067.2, "Molière": 1401.0}, {"distance_Å": 0.7, "r²SCAN": 584.6, "LDA": 579.7, "PBE0": 585.1, "ωB97M-V": 586.5, "Hartree–Fock": 590.1, "MP2": 582.8, "CCSD(T)": 585.7, "ZBL": 698.6, "Kr–C": 623.0, "Molière": 843.7}, {"distance_Å": 0.8, "r²SCAN": 355.9, "LDA": 351.2, "PBE0": 356.6, "ωB97M-V": 357.8, "Hartree–Fock": 362.9, "MP2": 353.8, "CCSD(T)": 357.1, "ZBL": 430.4, "Kr–C": 378.0, "Molière": 519.3}, {"distance_Å": 0.9, "r²SCAN": 221.5, "LDA": 217.5, "PBE0": 222.4, "ωB97M-V": 223.6, "Hartree–Fock": 229.8, "MP2": 219.3, "CCSD(T)": 222.9, "ZBL": 273.3, "Kr–C": 236.1, "Molière": 324.8}, {"distance_Å": 1.0, "r²SCAN": 142.8, "LDA": 139.4, "PBE0": 143.9, "ωB97M-V": 145.0, "Hartree–Fock": 151.3, "MP2": 141.0, "CCSD(T)": 144.3, "ZBL": 178.0, "Kr–C": 150.6, "Molière": 205.7}, {"distance_Å": 1.1, "r²SCAN": 93.95, "LDA": 91.1, "PBE0": 95.0, "ωB97M-V": 95.92, "Hartree–Fock": 102.0, "MP2": 92.9, "CCSD(T)": 95.62, "ZBL": 118.5, "Kr–C": 97.69, "Molière": 131.6}, {"distance_Å": 1.2, "r²SCAN": 63.23, "LDA": 60.71, "PBE0": 63.96, "ωB97M-V": 64.77, "Hartree–Fock": 70.0, "MP2": 62.81, "CCSD(T)": 64.9, "ZBL": 80.37, "Kr–C": 64.14, "Molière": 84.93}, {"distance_Å": 1.3, "r²SCAN": 43.2, "LDA": 40.95, "PBE0": 43.8, "ωB97M-V": 44.55, "Hartree–Fock": 49.21, "MP2": 43.09, "CCSD(T)": 44.82, "ZBL": 55.49, "Kr–C": 42.53, "Molière": 55.18}, {"distance_Å": 1.4, "r²SCAN": 29.78, "LDA": 27.86, "PBE0": 30.32, "ωB97M-V": 31.04, "Hartree–Fock": 35.13, "MP2": 29.94, "CCSD(T)": 31.36, "ZBL": 38.92, "Kr–C": 28.42, "Molière": 36.06}, {"distance_Å": 1.5, "r²SCAN": 20.47, "LDA": 18.79, "PBE0": 20.94, "ωB97M-V": 21.61, "Hartree–Fock": 25.18, "MP2": 20.77, "CCSD(T)": 21.95, "ZBL": 27.71, "Kr–C": 19.11, "Molière": 23.69}, {"distance_Å": 1.6, "r²SCAN": 14.08, "LDA": 12.63, "PBE0": 14.49, "ωB97M-V": 15.09, "Hartree–Fock": 18.17, "MP2": 14.49, "CCSD(T)": 15.42, "ZBL": 19.99, "Kr–C": 12.92, "Molière": 15.63}, {"distance_Å": 1.8, "r²SCAN": 6.704, "LDA": 5.624, "PBE0": 7.033, "ωB97M-V": 7.47, "Hartree–Fock": 9.717, "MP2": 7.207, "CCSD(T)": 7.715, "ZBL": 10.78, "Kr–C": 5.98, "Molière": 6.884}, {"distance_Å": 2.0, "r²SCAN": 3.244, "LDA": 2.463, "PBE0": 3.536, "ωB97M-V": 3.834, "Hartree–Fock": 5.437, "MP2": 4.036, "CCSD(T)": 4.007, "ZBL": 6.043, "Kr–C": 2.805, "Molière": 3.069}, {"distance_Å": 2.2, "r²SCAN": 1.566, "LDA": 1.006, "PBE0": 1.842, "ωB97M-V": 2.067, "Hartree–Fock": 3.201, "MP2": 2.288, "CCSD(T)": 2.201, "ZBL": 3.495, "Kr–C": 1.33, "Molière": 1.382}, {"distance_Å": 2.4, "r²SCAN": 0.675, "LDA": 0.256, "PBE0": 0.933, "ωB97M-V": 1.137, "Hartree–Fock": 1.968, "MP2": 1.415, "CCSD(T)": 1.237, "ZBL": 2.071, "Kr–C": 0.636, "Molière": 0.628}, {"distance_Å": 2.6, "r²SCAN": 0.162, "LDA": -0.172, "PBE0": 0.396, "ωB97M-V": 0.603, "Hartree–Fock": 1.23, "MP2": 0.983, "CCSD(T)": 0.676, "ZBL": 1.25, "Kr–C": 0.306, "Molière": 0.287}, {"distance_Å": 2.8, "r²SCAN": -0.127, "LDA": -0.404, "PBE0": 0.086, "ωB97M-V": 0.299, "Hartree–Fock": 0.78, "MP2": 0.601, "CCSD(T)": 0.351, "ZBL": 0.765, "Kr–C": 0.148, "Molière": 0.132}, {"distance_Å": 3.0, "r²SCAN": -0.265, "LDA": -0.576, "PBE0": -0.066, "ωB97M-V": 0.152, "Hartree–Fock": 0.525, "MP2": 0.224, "CCSD(T)": 0.171, "ZBL": 0.473, "Kr–C": 0.072, "Molière": 0.061}], "closest_approach": {"about": "The turning point of a head-on collision with that energy in the centre-of-mass frame, by interpolating each method's energies.", "values": [{"energy_eV": 1, "distance_Å": {"r²SCAN": 2.313, "LDA": 2.201, "PBE0": 2.381, "ωB97M-V": 2.442, "Hartree–Fock": 2.689, "MP2": 2.591, "CCSD(T)": 2.472, "ZBL": 2.69, "Kr–C": 2.277, "Molière": 2.282}, "formulas'_errors_in_%_of_r²SCAN's_distance": {"ZBL": 16.3, "Kr–C": -1.6, "Molière": -1.4}, "of_the_methods_but_Hartree–Fock": {"spread_in_%_of_r²SCAN's_distance": 16.9, "against_ZBL": "all stop the atoms closer together"}}, {"energy_eV": 3, "distance_Å": {"r²SCAN": 2.022, "LDA": 1.953, "PBE0": 2.05, "ωB97M-V": 2.078, "Hartree–Fock": 2.226, "MP2": 2.102, "CCSD(T)": 2.095, "ZBL": 2.258, "Kr–C": 1.982, "Molière": 2.006}, "formulas'_errors_in_%_of_r²SCAN's_distance": {"ZBL": 11.7, "Kr–C": -2.0, "Molière": -0.8}, "of_the_methods_but_Hartree–Fock": {"spread_in_%_of_r²SCAN's_distance": 7.4, "against_ZBL": "all stop the atoms closer together"}}, {"energy_eV": 10, "distance_Å": {"r²SCAN": 1.692, "LDA": 1.658, "PBE0": 1.701, "ωB97M-V": 1.716, "Hartree–Fock": 1.79, "MP2": 1.703, "CCSD(T)": 1.724, "ZBL": 1.825, "Kr–C": 1.666, "Molière": 1.709}, "formulas'_errors_in_%_of_r²SCAN's_distance": {"ZBL": 7.9, "Kr–C": -1.5, "Molière": 1.0}, "of_the_methods_but_Hartree–Fock": {"spread_in_%_of_r²SCAN's_distance": 3.9, "against_ZBL": "all stop the atoms closer together"}}, {"energy_eV": 30, "distance_Å": {"r²SCAN": 1.398, "LDA": 1.381, "PBE0": 1.403, "ωB97M-V": 1.409, "Hartree–Fock": 1.447, "MP2": 1.399, "CCSD(T)": 1.412, "ZBL": 1.476, "Kr–C": 1.386, "Molière": 1.444}, "formulas'_errors_in_%_of_r²SCAN's_distance": {"ZBL": 5.6, "Kr–C": -0.8, "Molière": 3.3}, "of_the_methods_but_Hartree–Fock": {"spread_in_%_of_r²SCAN's_distance": 2.3, "against_ZBL": "all stop the atoms closer together"}}, {"energy_eV": 100, "distance_Å": {"r²SCAN": 1.085, "LDA": 1.078, "PBE0": 1.087, "ωB97M-V": 1.09, "Hartree–Fock": 1.105, "MP2": 1.082, "CCSD(T)": 1.089, "ZBL": 1.143, "Kr–C": 1.095, "Molière": 1.163}, "formulas'_errors_in_%_of_r²SCAN's_distance": {"ZBL": 5.4, "Kr–C": 0.9, "Molière": 7.2}, "of_the_methods_but_Hartree–Fock": {"spread_in_%_of_r²SCAN's_distance": 1.1, "against_ZBL": "all stop the atoms closer together"}}, {"energy_eV": 300, "distance_Å": {"r²SCAN": 0.835, "LDA": 0.832, "PBE0": 0.836, "ωB97M-V": 0.837, "Hartree–Fock": 0.841, "MP2": 0.834, "CCSD(T)": 0.836, "ZBL": 0.879, "Kr–C": 0.848, "Molière": 0.917}, "formulas'_errors_in_%_of_r²SCAN's_distance": {"ZBL": 5.2, "Kr–C": 1.6, "Molière": 9.8}, "of_the_methods_but_Hartree–Fock": {"spread_in_%_of_r²SCAN's_distance": 0.5, "against_ZBL": "all stop the atoms closer together"}}, {"energy_eV": 1000, "distance_Å": {"r²SCAN": 0.599, "LDA": 0.597, "PBE0": 0.599, "ωB97M-V": 0.599, "Hartree–Fock": 0.599, "MP2": 0.598, "CCSD(T)": 0.599, "ZBL": 0.631, "Kr–C": 0.612, "Molière": 0.666}, "formulas'_errors_in_%_of_r²SCAN's_distance": {"ZBL": 5.4, "Kr–C": 2.2, "Molière": 11.3}, "of_the_methods_but_Hartree–Fock": {"spread_in_%_of_r²SCAN's_distance": 0.2, "against_ZBL": "all stop the atoms closer together"}}, {"energy_eV": 3000, "distance_Å": {"r²SCAN": 0.4262, "LDA": 0.4257, "PBE0": 0.4261, "ωB97M-V": 0.4263, "Hartree–Fock": 0.4263, "ZBL": 0.4432, "Kr–C": 0.4319, "Molière": 0.4609}, "formulas'_errors_in_%_of_r²SCAN's_distance": {"ZBL": 4.0, "Kr–C": 1.3, "Molière": 8.1}, "of_the_methods_but_Hartree–Fock": {"spread_in_%_of_r²SCAN's_distance": 0.1, "against_ZBL": "all stop the atoms closer together"}}]}, "momentum_transfer_cross_section": {"about": "The classical scattering integral of 1 − cos θ over the impact area, at that energy in the centre-of-mass frame, by our own quadrature. A calculated curve counts only where it's positive, so the pair's attraction is left out. The nuclear stopping is the energy that the moving atom loses to one at rest, integrated over the impact area, and so is that area times half its loss in a head-on collision. It's for the elements' mean masses, and leaves out electronic stopping.", "values": [{"energy_eV": 100, "area_Å²": {"r²SCAN": 4.34, "LDA": 4.27, "PBE0": 4.35, "ωB97M-V": 4.37, "MP2": 4.31, "CCSD(T)": 4.38, "ZBL": 4.79, "Kr–C": 4.35, "Molière": 4.84}, "formulas'_errors_in_%_of_r²SCAN's_area": {"ZBL": 10.4, "Kr–C": 0.4, "Molière": 11.7}, "nuclear_stopping": {"K on Hf": {"energy_in_the_laboratory_eV": 122, "eV_Å²": {"r²SCAN": 156.0, "ZBL": 172.0}}, "Hf on K": {"energy_in_the_laboratory_eV": 557, "eV_Å²": {"r²SCAN": 711.0, "ZBL": 785.0}}}}, {"energy_eV": 300, "area_Å²": {"r²SCAN": 2.62, "LDA": 2.6, "PBE0": 2.63, "ωB97M-V": 2.63, "MP2": 2.6, "CCSD(T)": 2.63, "ZBL": 2.9, "Kr–C": 2.7, "Molière": 3.11}, "formulas'_errors_in_%_of_r²SCAN's_area": {"ZBL": 10.7, "Kr–C": 2.9, "Molière": 18.7}, "nuclear_stopping": {"K on Hf": {"energy_in_the_laboratory_eV": 366, "eV_Å²": {"r²SCAN": 283.0, "ZBL": 313.0}}, "Hf on K": {"energy_in_the_laboratory_eV": 1670, "eV_Å²": {"r²SCAN": 1290.0, "ZBL": 1430.0}}}}, {"energy_eV": 1000, "area_Å²": {"r²SCAN": 1.4, "LDA": 1.4, "PBE0": 1.4, "ωB97M-V": 1.4, "MP2": 1.4, "CCSD(T)": 1.4, "ZBL": 1.55, "Kr–C": 1.46, "Molière": 1.73}, "formulas'_errors_in_%_of_r²SCAN's_area": {"ZBL": 10.6, "Kr–C": 3.9, "Molière": 23.2}, "nuclear_stopping": {"K on Hf": {"energy_in_the_laboratory_eV": 1219, "eV_Å²": {"r²SCAN": 504.0, "ZBL": 558.0}}, "Hf on K": {"energy_in_the_laboratory_eV": 5565, "eV_Å²": {"r²SCAN": 2300.0, "ZBL": 2550.0}}}}, {"energy_eV": 3000, "area_Å²": {"r²SCAN": 0.729, "LDA": 0.728, "PBE0": 0.729, "ωB97M-V": 0.73, "ZBL": 0.801, "Kr–C": 0.758, "Molière": 0.886}, "formulas'_errors_in_%_of_r²SCAN's_area": {"ZBL": 9.8, "Kr–C": 3.9, "Molière": 21.5}, "nuclear_stopping": {"K on Hf": {"energy_in_the_laboratory_eV": 3657, "eV_Å²": {"r²SCAN": 786.0, "ZBL": 863.0}}, "Hf on K": {"energy_in_the_laboratory_eV": 16695, "eV_Å²": {"r²SCAN": 3590.0, "ZBL": 3940.0}}}}]}, "electronic_states": {"about": "In r²SCAN. The screening is the energy as a share of the bare nuclei's repulsion. The spin is the excess of electrons with one spin over those with the other, or 2S. Where S² is well over S(S + 1), the determinant mixes several spin states, and its spin needn't be the true ground state's. Other methods' spins are given where their lowest configuration's differs. A dipole is positive if the second atom's end is. The next configuration's energy is over the lowest's, and is given only where one that was run lies within 1 eV. It has to differ in its numbers of σ, π, δ or φ electrons, or of doubly filled orbitals.", "values": [{"distance_Å": 0.3, "screening": 0.12, "electrons": "33 σ, 38 π, 16 δ, 4 φ", "spin": 3, "S²": 3.76, "highest_filled_level_eV": -4.77, "dipole_D": -1.44, "starts_tried": 12}, {"distance_Å": 0.35, "screening": 0.0935, "electrons": "33 σ, 38 π, 16 δ, 4 φ", "spin": 3, "S²": 3.76, "highest_filled_level_eV": -4.64, "dipole_D": -2.75, "starts_tried": 13}, {"distance_Å": 0.4, "screening": 0.0736, "electrons": "33 σ, 38 π, 16 δ, 4 φ", "spin": 3, "S²": 3.76, "highest_filled_level_eV": -4.32, "dipole_D": -1.15, "spin_in_other_methods": {"LDA": 1, "PBE0": 1, "ωB97M-V": 1}, "next_configuration_eV": 0.09, "starts_tried": 14}, {"distance_Å": 0.45, "screening": 0.058, "electrons": "34 σ, 37 π, 16 δ, 4 φ", "spin": 1, "S²": 0.77, "highest_filled_level_eV": -4.03, "dipole_D": -2.3, "spin_in_other_methods": {"Hartree–Fock": 3}, "next_configuration_eV": 0.19, "starts_tried": 11}, {"distance_Å": 0.5, "screening": 0.046, "electrons": "34 σ, 37 π, 16 δ, 4 φ", "spin": 1, "S²": 0.77, "highest_filled_level_eV": -4.01, "dipole_D": -2.44, "spin_in_other_methods": {"Hartree–Fock": 3}, "next_configuration_eV": 0.08, "starts_tried": 11}, {"distance_Å": 0.6, "screening": 0.0302, "electrons": "33 σ, 38 π, 16 δ, 4 φ", "spin": 3, "S²": 3.75, "highest_filled_level_eV": -4.37, "dipole_D": -1.1, "spin_in_other_methods": {"LDA": 1}, "next_configuration_eV": 0.37, "starts_tried": 12}, {"distance_Å": 0.7, "screening": 0.0208, "electrons": "33 σ, 38 π, 16 δ, 4 φ", "spin": 3, "S²": 3.76, "highest_filled_level_eV": -4.44, "dipole_D": -0.73, "spin_in_other_methods": {"LDA": 1}, "next_configuration_eV": 0.53, "starts_tried": 13}, {"distance_Å": 0.8, "screening": 0.0145, "electrons": "34 σ, 37 π, 16 δ, 4 φ", "spin": 1, "S²": 0.76, "highest_filled_level_eV": -4.13, "dipole_D": -0.52, "spin_in_other_methods": {"PBE0": 3, "ωB97M-V": 3, "Hartree–Fock": 3}, "next_configuration_eV": 0.01, "starts_tried": 16}, {"distance_Å": 0.9, "screening": 0.0101, "electrons": "34 σ, 37 π, 16 δ, 4 φ", "spin": 1, "S²": 0.77, "highest_filled_level_eV": -3.85, "dipole_D": 0.34, "spin_in_other_methods": {"Hartree–Fock": 3}, "next_configuration_eV": 0.26, "starts_tried": 24}, {"distance_Å": 1.0, "screening": 0.00725, "electrons": "35 σ, 36 π, 16 δ, 4 φ", "spin": 1, "S²": 0.76, "highest_filled_level_eV": -4.0, "dipole_D": -0.57, "spin_in_other_methods": {"Hartree–Fock": 5}, "next_configuration_eV": 0.35, "starts_tried": 21}, {"distance_Å": 1.1, "screening": 0.00525, "electrons": "36 σ, 36 π, 15 δ, 4 φ", "spin": 1, "S²": 0.75, "highest_filled_level_eV": -3.47, "dipole_D": -0.25, "spin_in_other_methods": {"Hartree–Fock": 3}, "next_configuration_eV": 0.38, "starts_tried": 19}, {"distance_Å": 1.2, "screening": 0.00385, "electrons": "36 σ, 37 π, 14 δ, 4 φ", "spin": 3, "S²": 3.76, "highest_filled_level_eV": -3.41, "dipole_D": -0.12, "next_configuration_eV": 0.25, "starts_tried": 19}, {"distance_Å": 1.3, "screening": 0.00285, "electrons": "36 σ, 37 π, 14 δ, 4 φ", "spin": 3, "S²": 3.76, "highest_filled_level_eV": -3.29, "dipole_D": -0.3, "next_configuration_eV": 0.27, "starts_tried": 23}, {"distance_Å": 1.4, "screening": 0.00212, "electrons": "36 σ, 38 π, 13 δ, 4 φ", "spin": 3, "S²": 3.77, "highest_filled_level_eV": -3.25, "dipole_D": -0.89, "next_configuration_eV": 0.09, "starts_tried": 24}, {"distance_Å": 1.5, "screening": 0.00156, "electrons": "36 σ, 38 π, 13 δ, 4 φ", "spin": 3, "S²": 3.77, "highest_filled_level_eV": -3.12, "dipole_D": -1.41, "next_configuration_eV": 0.35, "starts_tried": 22}, {"distance_Å": 1.6, "screening": 0.00114, "electrons": "36 σ, 38 π, 13 δ, 4 φ", "spin": 3, "S²": 3.78, "highest_filled_level_eV": -3.04, "dipole_D": -1.94, "next_configuration_eV": 0.54, "starts_tried": 16}, {"distance_Å": 1.8, "screening": 0.000613, "electrons": "36 σ, 38 π, 13 δ, 4 φ", "spin": 3, "S²": 3.78, "highest_filled_level_eV": -2.69, "dipole_D": -3.01, "next_configuration_eV": 0.79, "starts_tried": 19}, {"distance_Å": 2.0, "screening": 0.000329, "electrons": "36 σ, 38 π, 13 δ, 4 φ", "spin": 3, "S²": 3.78, "highest_filled_level_eV": -2.56, "dipole_D": -4.17, "next_configuration_eV": 0.51, "starts_tried": 16}, {"distance_Å": 2.2, "screening": 0.000175, "electrons": "36 σ, 38 π, 13 δ, 4 φ", "spin": 3, "S²": 3.8, "highest_filled_level_eV": -2.51, "dipole_D": -5.26, "next_configuration_eV": 0.36, "starts_tried": 21}, {"distance_Å": 2.4, "screening": 8.23e-05, "electrons": "36 σ, 38 π, 13 δ, 4 φ", "spin": 3, "S²": 3.82, "highest_filled_level_eV": -2.43, "dipole_D": -5.92, "next_configuration_eV": 0.3, "starts_tried": 20}, {"distance_Å": 2.6, "screening": 2.14e-05, "electrons": "36 σ, 38 π, 13 δ, 4 φ", "spin": 3, "S²": 3.84, "highest_filled_level_eV": -2.33, "dipole_D": -6.29, "next_configuration_eV": 0.28, "starts_tried": 20}, {"distance_Å": 2.8, "screening": -1.81e-05, "electrons": "36 σ, 38 π, 13 δ, 4 φ", "spin": 3, "S²": 3.84, "highest_filled_level_eV": -2.24, "dipole_D": -6.59, "next_configuration_eV": 0.3, "starts_tried": 27}, {"distance_Å": 3.0, "screening": -4.03e-05, "electrons": "36 σ, 38 π, 13 δ, 4 φ", "spin": 3, "S²": 3.84, "highest_filled_level_eV": -2.16, "dipole_D": -6.93, "next_configuration_eV": 0.22, "starts_tried": 25}]}, "convergence_with_the_basis": [{"distance_Å": 0.45, "r²SCAN_eV": {"double_zeta": 2562.6, "triple_zeta": 2537.5, "quadruple_zeta": 2534.4}, "triple_over_quadruple_in_%": 0.1}, {"distance_Å": 0.8, "r²SCAN_eV": {"double_zeta": 365.3, "triple_zeta": 355.9, "quadruple_zeta": 354.8}, "triple_over_quadruple_in_%": 0.3}, {"distance_Å": 1.4, "r²SCAN_eV": {"double_zeta": 30.55, "triple_zeta": 29.78, "quadruple_zeta": 29.51}, "triple_over_quadruple_in_%": 0.9}, {"distance_Å": 2.0, "r²SCAN_eV": {"double_zeta": 3.36, "triple_zeta": 3.244, "quadruple_zeta": 3.217}, "triple_over_quadruple_in_%": 0.8}], "against_VASP": {"about": "How close VASP's PAW files can come. These are other runs than those above: r²SCAN without spin and with Fermi smearing of 0.3 eV, for the pair and its atoms, so that both codes treat spin and occupations alike. The values are free energies. VASP had its PBE-made files, a cubic box of 11 Å and the stated cutoff. Its error is against PySCF with all electrons, and includes those of its frozen cores, its overlapping spheres, its cutoff and its box, and that of PySCF's basis. The box's reached 3.5% in tests with Cs, at 3 eV. VASP's error is given as a percentage only where the all-electron repulsion is over 3 eV. A null is a run that didn't converge or finish, as VASP's may not where its spheres overlap far.", "values": [{"distance_Å": 1.0, "all_electrons_eV": 142.5, "VASP_eV": {"K_pv and Hf at 400 eV": 44.95, "K_sv and Hf_pv at 400 eV": 126.2, "K_sv_GW and Hf_sv_GW at 900 eV": 154.5}, "error_in_%": {"K_pv and Hf at 400 eV": -68.4, "K_sv and Hf_pv at 400 eV": -11.4, "K_sv_GW and Hf_sv_GW at 900 eV": 8.4}}, {"distance_Å": 1.1, "all_electrons_eV": 93.59, "VASP_eV": {"K_pv and Hf at 400 eV": 30.05, "K_sv and Hf_pv at 400 eV": 91.37, "K_sv_GW and Hf_sv_GW at 900 eV": 105.2}, "error_in_%": {"K_pv and Hf at 400 eV": -67.9, "K_sv and Hf_pv at 400 eV": -2.4, "K_sv_GW and Hf_sv_GW at 900 eV": 12.4}}, {"distance_Å": 1.2, "all_electrons_eV": 62.88, "VASP_eV": {"K_pv and Hf at 400 eV": 20.64, "K_sv and Hf_pv at 400 eV": 70.07, "K_sv_GW and Hf_sv_GW at 900 eV": 71.31}, "error_in_%": {"K_pv and Hf at 400 eV": -67.2, "K_sv and Hf_pv at 400 eV": 11.4, "K_sv_GW and Hf_sv_GW at 900 eV": 13.4}}, {"distance_Å": 1.3, "all_electrons_eV": 42.95, "VASP_eV": {"K_pv and Hf at 400 eV": 14.7, "K_sv and Hf_pv at 400 eV": 51.6, "K_sv_GW and Hf_sv_GW at 900 eV": 48.14}, "error_in_%": {"K_pv and Hf at 400 eV": -65.8, "K_sv and Hf_pv at 400 eV": 20.1, "K_sv_GW and Hf_sv_GW at 900 eV": 12.1}}, {"distance_Å": 1.4, "all_electrons_eV": 29.6, "VASP_eV": {"K_pv and Hf at 400 eV": 10.81, "K_sv and Hf_pv at 400 eV": 35.56, "K_sv_GW and Hf_sv_GW at 900 eV": 32.45}, "error_in_%": {"K_pv and Hf at 400 eV": -63.5, "K_sv and Hf_pv at 400 eV": 20.1, "K_sv_GW and Hf_sv_GW at 900 eV": 9.6}}, {"distance_Å": 1.5, "all_electrons_eV": 20.48, "VASP_eV": {"K_pv and Hf at 400 eV": 8.178, "K_sv and Hf_pv at 400 eV": 23.86, "K_sv_GW and Hf_sv_GW at 900 eV": 21.94}, "error_in_%": {"K_pv and Hf at 400 eV": -60.1, "K_sv and Hf_pv at 400 eV": 16.5, "K_sv_GW and Hf_sv_GW at 900 eV": 7.1}}, {"distance_Å": 1.6, "all_electrons_eV": 14.21, "VASP_eV": {"K_pv and Hf at 400 eV": 6.37, "K_sv and Hf_pv at 400 eV": 15.91, "K_sv_GW and Hf_sv_GW at 900 eV": 14.94}, "error_in_%": {"K_pv and Hf at 400 eV": -55.2, "K_sv and Hf_pv at 400 eV": 12.0, "K_sv_GW and Hf_sv_GW at 900 eV": 5.1}}, {"distance_Å": 1.8, "all_electrons_eV": 6.927, "VASP_eV": {"K_pv and Hf at 400 eV": 4.11, "K_sv and Hf_pv at 400 eV": 7.298, "K_sv_GW and Hf_sv_GW at 900 eV": 7.092}, "error_in_%": {"K_pv and Hf at 400 eV": -40.7, "K_sv and Hf_pv at 400 eV": 5.4, "K_sv_GW and Hf_sv_GW at 900 eV": 2.4}}, {"distance_Å": 2.0, "all_electrons_eV": 3.449, "VASP_eV": {"K_pv and Hf at 400 eV": 2.671, "K_sv and Hf_pv at 400 eV": 3.561, "K_sv_GW and Hf_sv_GW at 900 eV": 3.469}, "error_in_%": {"K_pv and Hf at 400 eV": -22.6, "K_sv and Hf_pv at 400 eV": 3.3, "K_sv_GW and Hf_sv_GW at 900 eV": 0.6}}, {"distance_Å": 2.2, "all_electrons_eV": 1.74, "VASP_eV": {"K_pv and Hf at 400 eV": 1.61, "K_sv and Hf_pv at 400 eV": 1.799, "K_sv_GW and Hf_sv_GW at 900 eV": 1.737}}]}, "run_times": ["a free atom's levels in PySCF, in r²SCAN and then Hartree–Fock, to choose its frozen core, 2 runs (1 atoms): 3 to 20 s each on 16 vCPUs (AMD EPYC).", "all-electron runs of a free atom in PySCF: a search of its configurations in r²SCAN, and then LDA, PBE0, ωB97M-V, Hartree–Fock, MP2 and CCSD(T), 2 runs (1 atoms): 12 to 361 s each on 16 vCPUs (AMD EPYC).", "all-electron runs of the pair at each distance in PySCF: a search of its configurations in r²SCAN, and then LDA, PBE0, ωB97M-V, Hartree–Fock, MP2 and CCSD(T) (2 atoms): 10,313 s on 32 vCPUs (AMD EPYC).", "a search of the pair's configurations, in all-electron Hartree–Fock in PySCF (2 atoms): 7,717 s on 16 vCPUs (AMD EPYC).", "all-electron runs of a free atom in PySCF, from each high-spin filling of its s and d orbitals: r²SCAN, LDA, PBE0, ωB97M-V, Hartree–Fock, MP2 and CCSD(T) (1 atoms): 365 s on 16 vCPUs (Intel Xeon).", "all-electron r²SCAN single points without spin in PySCF, of the pair and its atoms (2 atoms): 199 s on 16 vCPUs (AMD EPYC)."]}